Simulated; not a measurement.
{"series": "On GaN(0001), with three F for every four top Ga atoms, SiL₄ hands one L to one Ga atom, and leaves with one of the surface's halogen atoms", "what_changes": "the ligand L", "about": "These values are gathered from the members' own records, and the series may have further members that aren't given here. A pair of members is compared in the methods that have both. The methods disagree on it if two put it in opposite orders, each by more than any stated margin, and it's otherwise too close to tell if one is within that margin. Signs are counted likewise. A percentage is null where the mean size is within the margin. Agreement between methods doesn't show that they're right.", "quantities": [{"quantity": "the barrier from the lowest earlier minimum on the surface to the saddle, in eV", "methods_and_checks": ["A model of a step in thermal atomic layer etching. Materials and reagents are varied systematically, so this pair needn't be a known or workable etch. A star marks what is bound to the surface. Each gas is the one written molecule, though some would condense or form dimers, as those of Al and Ga do strongly. Plane-wave PAW DFT on slabs in the DFT code, with no zero-point terms. A learned potential proposed the structures, r²SCAN+rVV10 converged them, and any other method is a single point on those. This sort missed our check against the temperatures at which chlorosilanes begin to exchange Cl for F on fluoride powders, which tests only an order. Over 14 cases, the path's highest point over the free reagent in r²SCAN+rVV10 put 16 of 22 like pairs (73%) in the measured order, where the mark was 75% and chance gives 50%. No other reagent or sort of surface was tested. Si(CH₃)₄, which doesn't react, lay above SiCl₄ on 5 of the 5 fluorides that have both values, where the mark was 5 of 6. No single step's measured barrier was found. RPBE has no dispersion term, so can put a state that dispersion binds, as it does a large adsorbed molecule, far too high. The methods' agreement is therefore also counted without it. A search with twice the effort and another seed led DFT to a highest saddle or a product over 0.1 eV lower in 8 of 28 repeated cases (by up to 1.19 eV), and to another sort of outcome in 3. On bare oxides alone, it found a lower one in 4 of 7. "], "members": [{"member": "CH₃", "note": "F* + Si(CH₃)₄ → CH₃* + SiF(CH₃)₃. Si goes to a bridging F that isn't bonded to that Ga atom. The path starts after a move of one of the surface's F, whose barrier is unknown. Its own record lists a doubt.", "r²SCAN+rVV10": 0.61, "HSE06-D3(BJ)": 0.61, "rev-vdW-DF2": 0.5, "RPBE": 0.47, "ωB97M-V": 0.45}, {"member": "Cl", "note": "F* + SiCl₄ → Cl* + SiFCl₃. Si goes to a terminal F that isn't bonded to that Ga atom. The path's last stretch only trades one F for another, and may not be needed. The path starts after a move of one of the surface's F, whose barrier is unknown. Its own record lists a doubt. ", "r²SCAN+rVV10": 0.14, "HSE06-D3(BJ)": 0.18, "rev-vdW-DF2": 0.12, "RPBE": 0.27, "ωB97M-V": 0.15}], "agreement": {"margin": 0.03, "all methods but RPBE": {"on_each_member's_sign": {"agree": 2, "disagree": 0}, "on_each_pair's_order": {"agree": 1, "disagree": 0}}, "all methods": {"on_each_member's_sign": {"agree": 2, "disagree": 0}, "on_each_pair's_order": {"agree": 1, "disagree": 0}}, "HSE06-D3(BJ) against r²SCAN+rVV10": {"on_each_member's_sign": {"agree": 2, "disagree": 0}, "on_each_pair's_order": {"agree": 1, "disagree": 0}, "mean_difference": 0.02, "mean_absolute_difference_as_percent_of_the_mean_size": 5.3, "mean_absolute_difference_in_changes_between_members_as_percent_of_their_mean_size": 8.5}, "rev-vdW-DF2 against r²SCAN+rVV10": {"on_each_member's_sign": {"agree": 2, "disagree": 0}, "on_each_pair's_order": {"agree": 1, "disagree": 0}, "mean_difference": -0.065, "mean_absolute_difference_as_percent_of_the_mean_size": 17.3, "mean_absolute_difference_in_changes_between_members_as_percent_of_their_mean_size": 19.1}, "ωB97M-V against r²SCAN+rVV10": {"on_each_member's_sign": {"agree": 2, "disagree": 0}, "on_each_pair's_order": {"agree": 1, "disagree": 0}, "mean_difference": -0.075, "mean_absolute_difference_as_percent_of_the_mean_size": 22.7, "mean_absolute_difference_in_changes_between_members_as_percent_of_their_mean_size": 36.2}, "RPBE against r²SCAN+rVV10": {"on_each_member's_sign": {"agree": 2, "disagree": 0}, "on_each_pair's_order": {"agree": 1, "disagree": 0}, "mean_difference": -0.005, "mean_absolute_difference_as_percent_of_the_mean_size": 36.0, "mean_absolute_difference_in_changes_between_members_as_percent_of_their_mean_size": 57.4}}}, {"quantity": "the saddle's energy from the gas, in eV", "methods_and_checks": ["A model of a step in thermal atomic layer etching. Materials and reagents are varied systematically, so this pair needn't be a known or workable etch. A star marks what is bound to the surface. Each gas is the one written molecule, though some would condense or form dimers, as those of Al and Ga do strongly. Plane-wave PAW DFT on slabs in the DFT code, with no zero-point terms. A learned potential proposed the structures, r²SCAN+rVV10 converged them, and any other method is a single point on those. This sort missed our check against the temperatures at which chlorosilanes begin to exchange Cl for F on fluoride powders, which tests only an order. Over 14 cases, the path's highest point over the free reagent in r²SCAN+rVV10 put 16 of 22 like pairs (73%) in the measured order, where the mark was 75% and chance gives 50%. No other reagent or sort of surface was tested. Si(CH₃)₄, which doesn't react, lay above SiCl₄ on 5 of the 5 fluorides that have both values, where the mark was 5 of 6. No single step's measured barrier was found. RPBE has no dispersion term, so can put a state that dispersion binds, as it does a large adsorbed molecule, far too high. The methods' agreement is therefore also counted without it. A search with twice the effort and another seed led DFT to a highest saddle or a product over 0.1 eV lower in 8 of 28 repeated cases (by up to 1.19 eV), and to another sort of outcome in 3. On bare oxides alone, it found a lower one in 4 of 7. "], "members": [{"member": "CH₃", "note": "F* + Si(CH₃)₄ → CH₃* + SiF(CH₃)₃. Si goes to a bridging F that isn't bonded to that Ga atom. The path starts after a move of one of the surface's F, whose barrier is unknown. Its own record lists a doubt.", "r²SCAN+rVV10": -0.52, "HSE06-D3(BJ)": -0.83, "rev-vdW-DF2": -0.27, "RPBE": 0.85, "ωB97M-V": -0.52}, {"member": "Cl", "note": "F* + SiCl₄ → Cl* + SiFCl₃. Si goes to a terminal F that isn't bonded to that Ga atom. The path's last stretch only trades one F for another, and may not be needed. The path starts after a move of one of the surface's F, whose barrier is unknown. Its own record lists a doubt.", "r²SCAN+rVV10": -0.84, "HSE06-D3(BJ)": -0.82, "rev-vdW-DF2": -0.55, "RPBE": 0.91, "ωB97M-V": -0.85}], "agreement": {"margin": 0.03, "all methods but RPBE": {"on_each_member's_sign": {"agree": 2, "disagree": 0}, "on_each_pair's_order": {"agree": 0, "disagree": 0, "too_close_to_tell": 1}}, "all methods": {"on_each_member's_sign": {"agree": 0, "disagree": 2}, "on_each_pair's_order": {"agree": 0, "disagree": 1}}, "HSE06-D3(BJ) against r²SCAN+rVV10": {"on_each_member's_sign": {"agree": 2, "disagree": 0}, "on_each_pair's_order": {"agree": 0, "disagree": 0, "too_close_to_tell": 1}, "mean_difference": -0.145, "mean_absolute_difference_as_percent_of_the_mean_size": 24.3, "mean_absolute_difference_in_changes_between_members_as_percent_of_their_mean_size": 103.1}, "rev-vdW-DF2 against r²SCAN+rVV10": {"on_each_member's_sign": {"agree": 2, "disagree": 0}, "on_each_pair's_order": {"agree": 1, "disagree": 0}, "mean_difference": 0.27, "mean_absolute_difference_as_percent_of_the_mean_size": 39.7, "mean_absolute_difference_in_changes_between_members_as_percent_of_their_mean_size": 12.5}, "ωB97M-V against r²SCAN+rVV10": {"on_each_member's_sign": {"agree": 2, "disagree": 0}, "on_each_pair's_order": {"agree": 1, "disagree": 0}, "mean_difference": -0.005, "mean_absolute_difference_as_percent_of_the_mean_size": 0.7, "mean_absolute_difference_in_changes_between_members_as_percent_of_their_mean_size": 3.1}, "RPBE against r²SCAN+rVV10": {"on_each_member's_sign": {"agree": 0, "disagree": 2}, "on_each_pair's_order": {"agree": 0, "disagree": 1}, "mean_difference": 1.56, "mean_absolute_difference_as_percent_of_the_mean_size": 229.4, "mean_absolute_difference_in_changes_between_members_as_percent_of_their_mean_size": 118.7}}}, {"quantity": "the adsorption energy, in eV", "methods_and_checks": ["A model of a step in thermal atomic layer etching. Materials and reagents are varied systematically, so this pair needn't be a known or workable etch. A star marks what is bound to the surface. Each gas is the one written molecule, though some would condense or form dimers, as those of Al and Ga do strongly. Plane-wave PAW DFT on slabs in the DFT code, with no zero-point terms. A learned potential proposed the structures, r²SCAN+rVV10 converged them, and any other method is a single point on those. This sort missed our check against the temperatures at which chlorosilanes begin to exchange Cl for F on fluoride powders, which tests only an order. Over 14 cases, the path's highest point over the free reagent in r²SCAN+rVV10 put 16 of 22 like pairs (73%) in the measured order, where the mark was 75% and chance gives 50%. No other reagent or sort of surface was tested. Si(CH₃)₄, which doesn't react, lay above SiCl₄ on 5 of the 5 fluorides that have both values, where the mark was 5 of 6. No single step's measured barrier was found. RPBE has no dispersion term, so can put a state that dispersion binds, as it does a large adsorbed molecule, far too high. The methods' agreement is therefore also counted without it. A search with twice the effort and another seed led DFT to a highest saddle or a product over 0.1 eV lower in 8 of 28 repeated cases (by up to 1.19 eV), and to another sort of outcome in 3. On bare oxides alone, it found a lower one in 4 of 7. "], "members": [{"member": "CH₃", "note": "F* + Si(CH₃)₄ → CH₃* + SiF(CH₃)₃. Its own record lists a doubt.", "r²SCAN+rVV10": -1.13, "HSE06-D3(BJ)": -1.44, "rev-vdW-DF2": -0.76, "RPBE": 0.38, "ωB97M-V": -0.97}, {"member": "Cl", "note": "F* + SiCl₄ → Cl* + SiFCl₃. The gas is bound as an adduct, by its Si to the surface's F. Its own record lists a doubt. ", "r²SCAN+rVV10": -0.99, "HSE06-D3(BJ)": -1.0, "rev-vdW-DF2": -0.67, "RPBE": 0.75, "ωB97M-V": -1.0}], "agreement": {"margin": 0.03, "all methods but RPBE": {"on_each_member's_sign": {"agree": 2, "disagree": 0}, "on_each_pair's_order": {"agree": 0, "disagree": 0, "too_close_to_tell": 1}}, "all methods": {"on_each_member's_sign": {"agree": 0, "disagree": 2}, "on_each_pair's_order": {"agree": 0, "disagree": 0, "too_close_to_tell": 1}}, "HSE06-D3(BJ) against r²SCAN+rVV10": {"on_each_member's_sign": {"agree": 2, "disagree": 0}, "on_each_pair's_order": {"agree": 1, "disagree": 0}, "mean_difference": -0.16, "mean_absolute_difference_as_percent_of_the_mean_size": 15.1, "mean_absolute_difference_in_changes_between_members_as_percent_of_their_mean_size": 214.3}, "rev-vdW-DF2 against r²SCAN+rVV10": {"on_each_member's_sign": {"agree": 2, "disagree": 0}, "on_each_pair's_order": {"agree": 1, "disagree": 0}, "mean_difference": 0.345, "mean_absolute_difference_as_percent_of_the_mean_size": 32.5, "mean_absolute_difference_in_changes_between_members_as_percent_of_their_mean_size": 35.7}, "ωB97M-V against r²SCAN+rVV10": {"on_each_member's_sign": {"agree": 2, "disagree": 0}, "on_each_pair's_order": {"agree": 0, "disagree": 0, "too_close_to_tell": 1}, "mean_difference": 0.075, "mean_absolute_difference_as_percent_of_the_mean_size": 8.0, "mean_absolute_difference_in_changes_between_members_as_percent_of_their_mean_size": 121.4}, "RPBE against r²SCAN+rVV10": {"on_each_member's_sign": {"agree": 0, "disagree": 2}, "on_each_pair's_order": {"agree": 1, "disagree": 0}, "mean_difference": 1.62, "mean_absolute_difference_as_percent_of_the_mean_size": 153.3, "mean_absolute_difference_in_changes_between_members_as_percent_of_their_mean_size": 164.3}}}, {"quantity": "the reaction energy, in eV", "methods_and_checks": ["A model of a step in thermal atomic layer etching. Materials and reagents are varied systematically, so this pair needn't be a known or workable etch. A star marks what is bound to the surface. Each gas is the one written molecule, though some would condense or form dimers, as those of Al and Ga do strongly. Plane-wave PAW DFT on slabs in the DFT code, with no zero-point terms. A learned potential proposed the structures, r²SCAN+rVV10 converged them, and any other method is a single point on those. This sort missed our check against the temperatures at which chlorosilanes begin to exchange Cl for F on fluoride powders, which tests only an order. Over 14 cases, the path's highest point over the free reagent in r²SCAN+rVV10 put 16 of 22 like pairs (73%) in the measured order, where the mark was 75% and chance gives 50%. No other reagent or sort of surface was tested. Si(CH₃)₄, which doesn't react, lay above SiCl₄ on 5 of the 5 fluorides that have both values, where the mark was 5 of 6. No single step's measured barrier was found. RPBE has no dispersion term, so can put a state that dispersion binds, as it does a large adsorbed molecule, far too high. The methods' agreement is therefore also counted without it. A search with twice the effort and another seed led DFT to a highest saddle or a product over 0.1 eV lower in 8 of 28 repeated cases (by up to 1.19 eV), and to another sort of outcome in 3. On bare oxides alone, it found a lower one in 4 of 7. "], "members": [{"member": "CH₃", "note": "F* + Si(CH₃)₄ → CH₃* + SiF(CH₃)₃. The surface after is in the lowest form that was found with the ligand on that atom, and not the path's own. In that form, 6 of the surface's own F have gone to new sites, and that state's energy includes this, on which the methods can differ much. Its own record lists a doubt.", "r²SCAN+rVV10": -0.82, "rev-vdW-DF2": -0.85, "RPBE": -0.8, "HSE06-D3(BJ)": -0.94, "ωB97M-V": -0.84}, {"member": "Cl", "note": "F* + SiCl₄ → Cl* + SiFCl₃. The surface after is in the lowest form that was found with the ligand on that atom, and not the path's own. In that form, a ligand is mainly bonded to a neighbouring Ga atom. Its own record lists a doubt.", "r²SCAN+rVV10": -0.99, "rev-vdW-DF2": -0.95, "RPBE": -0.77, "HSE06-D3(BJ)": -1.08, "ωB97M-V": -0.99}], "agreement": {"margin": 0.03, "all methods but RPBE": {"on_each_member's_sign": {"agree": 2, "disagree": 0}, "on_each_pair's_order": {"agree": 1, "disagree": 0}}, "all methods": {"on_each_member's_sign": {"agree": 2, "disagree": 0}, "on_each_pair's_order": {"agree": 0, "disagree": 0, "too_close_to_tell": 1}}, "rev-vdW-DF2 against r²SCAN+rVV10": {"on_each_member's_sign": {"agree": 2, "disagree": 0}, "on_each_pair's_order": {"agree": 1, "disagree": 0}, "mean_difference": 0.005, "mean_absolute_difference_as_percent_of_the_mean_size": 3.9, "mean_absolute_difference_in_changes_between_members_as_percent_of_their_mean_size": 41.2}, "HSE06-D3(BJ) against r²SCAN+rVV10": {"on_each_member's_sign": {"agree": 2, "disagree": 0}, "on_each_pair's_order": {"agree": 1, "disagree": 0}, "mean_difference": -0.105, "mean_absolute_difference_as_percent_of_the_mean_size": 11.6, "mean_absolute_difference_in_changes_between_members_as_percent_of_their_mean_size": 17.6}, "ωB97M-V against r²SCAN+rVV10": {"on_each_member's_sign": {"agree": 2, "disagree": 0}, "on_each_pair's_order": {"agree": 1, "disagree": 0}, "mean_difference": -0.01, "mean_absolute_difference_as_percent_of_the_mean_size": 1.1, "mean_absolute_difference_in_changes_between_members_as_percent_of_their_mean_size": 11.8}, "RPBE against r²SCAN+rVV10": {"on_each_member's_sign": {"agree": 2, "disagree": 0}, "on_each_pair's_order": {"agree": 0, "disagree": 0, "too_close_to_tell": 1}, "mean_difference": 0.12, "mean_absolute_difference_as_percent_of_the_mean_size": 13.3, "mean_absolute_difference_in_changes_between_members_as_percent_of_their_mean_size": 117.6}}}]}